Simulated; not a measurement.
{"material": "P4/mmm MnGa(110) on P6₃mc CdSe(11-20)", "family": "metals on semiconductors and insulators", "design": {"substrate": "CdSe", "film": "MnGa", "fit": 1}, "method": "One abrupt interface between two stoichiometric slabs in vacuum, at 0 K, with the film strained to the substrate. Indices are on the axes of each space group's standard setting. Each crystal was relaxed beforehand in r²SCAN+rVV10 in VASP. The learned potential PET-MAD ranked its faces and endings, and with D3 chose the arrangement, and but for magnetic metals and some other magnets set the film's thinning and inner displacements and each slab's far face, which DFT holds as they are. r²SCAN+rVV10 in our DFT code (PAW, 480 eV, dipole correction) relaxed up to 6 Å on each side of the interface, and the same atoms of each slab alone, for up to three pairs of endings. The values are those of the pair with the highest work of separation less the cost of its two cuts, which is the potential's less what the bare slabs gain in DFT. Band edges are those of the unstrained bulk crystals in HSE06, plus any spin–orbit shift from r²SCAN in VASP, lined up by the atoms' potentials in each slab's middle, and followed to the interface along any field there.", "check_against_measurements": {"summary": "The barriers were compared with published measurements on 249 pairs, whatever face was measured and with a pair's two barriers related by its measured gap, and were 0.45 eV off for electrons and 0.53 for holes (root mean square), with the largest misses on wide gaps. Their differences between two substrates under one metal beat predicting none, though for electrons only narrowly without the gaps of over 5 eV, but those between two metals on one substrate didn't: they were 0.44 eV off against 0.38, though 70% of those measured at 0.2 eV or more had the right sign. The works were compared with those of 62 pairs, mostly from liquid drops on ceramics or glass and then raised by 28% (the median by which the solid metals' calculated surface energies exceed their liquids' measured surface tensions), and were 0.76 J/m² too high on average, most of all on nitrides, SiC and diamond, and their differences were worse than predicting none (1.04 against 0.54 J/m²). The dipole is unchecked. Where two metals' barriers were calculated to differ by 0.65 eV or more, the measured difference was typically a third of that, so a ranking of metals is the calculation's, and may not hold in real contacts. The 25 electron barriers that were calculated at 0.6 eV or less, with 1.5 eV or more for holes, were 0.5 eV too low on average. About a fifth of the library was added after this comparison: most of its magnets, ordered alloys and semimetals, every crystal of over 24 atoms, and those with Pr, Nd or a noble gas. Eleven electron barriers with those metals, seven of them Cr's, were then 0.77 eV off, or 0.43 without Cr on BN, which was 2.2 eV too low. Three more were stopped unfinished.", "properties": {"electron barrier": {"bar": "missed, with an error in a change of substrate of 0.63 eV, against a bar of 0.40 and 1.31 for predicting no change", "least_change_taken_as_resolved": "0.65 eV"}, "hole barrier": {"bar": "missed, with an error in a change of substrate of 0.80 eV, against a bar of 0.40 and 1.71 for predicting no change", "least_change_taken_as_resolved": "0.8 eV"}}, "failed": {"a barrier's change between two metals on one substrate": "an error of 0.44 eV, against a bar of 0.40 and 0.38 for predicting no change", "work of separation": "an error in a change of 1.04 J/m², against a bar of 0.45 and 0.54 for predicting no change"}}, "warnings": ["r²SCAN often makes a magnetic metal's moments too large, as it may MnGa's.", "Nothing tests how far the two crystals would react in time, or whether this interface could be grown. Other faces, endings or oxygen contents can give very different values."], "caution": "Some of these results are doubtful; see the notes after them.", "substrate": {"formula": "CdSe", "space_group": "P6_3mc", "lattice_lengths_A": [4.328, 4.328, 7.049], "face": "(11-20)", "cells_in_the_ending": 1, "outer_planes_before_relaxing": "Cd₂Se₂, Cd₂Se₂ at 2.2 Å", "on_the_relaxed_bare_face": "each element's outermost atom lies at a depth of 0.0 Å for Se and 0.7 Å for Cd", "hse06_gap_eV": 1.46, "r2scan_rvv10_gap_without_spin_orbit_coupling_eV": 1.08, "spin_orbit_coupling_included": true, "bare_ionisation_energy_eV": 6.15, "bare_electron_affinity_eV": 4.69}, "film": {"formula": "MnGa", "space_group": "P4/mmm", "lattice_lengths_A": [2.766, 2.766, 3.642], "face": "(110)", "cells_in_the_ending": 1, "outer_planes_before_relaxing": "Mn₂Ga₂, Mn₂Ga₂ at 2.0 Å", "on_the_relaxed_bare_face": "each element's outermost atom lies at a depth of 0.0 Å for Mn and 0.1 Å for Ga", "note": "The lattice lengths are the unstrained crystal's, and the bare levels the strained film's.", "bare_work_function_eV": 4.65}, "fit": "2 cells of MnGa(110) on 1 of CdSe(11-20), with [001] along [0001], in 52.8 Å² and 92 atoms; the film is strained by −3.2% and −4.2% in the plane and +4.1% along its normal", "values": {"electron_barrier_eV": -0.36, "hole_barrier_eV": 1.82, "work_of_separation_J_per_m2": 0.86, "shortest_distance_across_A": 2.59, "interface_dipole_eV": 0.32}, "standard_errors": {"electron_barrier_eV": 0.36, "hole_barrier_eV": 0.36, "interface_dipole_eV": 0.36}, "definitions": {"electron_barrier_eV": "The substrate's conduction edge less the Fermi level.", "hole_barrier_eV": "The Fermi level less the substrate's valence edge.", "work_of_separation_J_per_m2": "The energy to part the interface into two relaxed slabs, with the film still strained.", "shortest_distance_across_A": "The shortest distance between an atom of the substrate and one of the film.", "interface_dipole_eV": "How far joining raises the film's levels against the substrate's, from where a common vacuum level puts them.", "standard_errors": "Rough allowances for tied endings, a field in a slab, charge in r²SCAN's bands or a semimetal's gap on the k-mesh. They aren't statistical, and leave out the method's own error."}, "search": ["the learned potential PET-MAD, with D3's dispersion, relaxed 32 placings, and has a work of separation of 1.32 J/m² for this one", "CdSe ends, before relaxing and in one cell of its face, in Cd₂Se₂, Cd₂Se₂ at 2.2 Å", "MnGa ends, before relaxing and in one cell of its face, in Mn₂Ga₂, Mn₂Ga₂ at 2.0 Å", "MnGa's (110) is (100) on the fcc-like axes that are often used for it", "the potential has no spin, and was given V in place of Mn", "in the search, magnetic MnGa kept its bulk's structure throughout"], "other_endings": [], "bonding": "shortest distance across 2.59 Å (Mn–Se, the film's atom first); contacts within 1.17 times their covalent radii and 0.7 Å of both atoms' shortest: Mn–Se 7.6 per nm² at 2.59–2.64 Å, Ga–Cd 7.6 per nm² at 2.75–2.99 Å, Mn–Cd 7.6 per nm² at 2.80–2.91 Å", "magnetism": ["bulk MnGa is antiferromagnetic, with 3.4 µB on Mn, which came lowest from 6 collinear starts in VASP's r²SCAN before it was relaxed, by 32 meV for each magnetic atom; longer and non-collinear orders weren't tried, and the real crystal's may differ", "in our DFT code's spheres, which differ from VASP's, its magnetic atoms nearest the interface have 3.6 µB on Mn, against 3.8 µB on Mn at the bare face; inside the slab they have 3.2 µB on Mn", "MnGa's cells are counted as magnetic ones, and its slab's moments needn't cancel", "with spins started as in the bulk, the joined cell has 0.0 µB, and its parts 0.0"], "moments_of_the_structures_atoms_bohr_magnetons": [-0.0, 0.0, 0.0, -0.0, -0.0, 0.0, 0.0, 0.0, 0.0, 0.0, 0.0, -0.0, -0.0, 0.0, -0.0, 0.0, 0.0, -0.0, 0.0, -0.0, -0.0, 0.0, -0.0, 0.0, 0.0, -0.0, 0.0, -0.0, -0.0, 0.0, -0.0, 0.0, 0.0, -0.0, 0.0, -0.0, -0.0, 0.0, 0.0, -0.0, -0.0, 0.0, 0.01, -0.01, 3.76, 0.0, -3.76, 0.0, 3.31, -0.0, -3.31, 0.0, 3.21, -0.0, -3.21, -0.0, 3.18, -0.0, -3.19, 0.0, 3.19, -0.0, -3.19, 0.0, 3.64, -0.0, -3.57, 0.0, 3.77, -0.0, -3.77, -0.0, 3.31, -0.0, -3.31, 0.0, 3.22, 0.0, -3.22, 0.0, 3.19, 0.0, -3.18, -0.0, 3.3, -0.0, -3.3, 0.0, 3.57, 0.0, -3.64, -0.0], "structure": {"cell_A": [[7.049, 0.0, 0.0], [0.0, 7.497, 0.0], [0.0, 0.0, 48.0]], "symbols": "Cd Cd Se Se Cd Cd Se Se Cd Cd Se Se Cd Cd Se Se Cd Cd Se Se Cd Cd Se Se Cd Cd Se Se Cd Cd Se Se Cd Cd Se Se Cd Cd Se Se Cd Cd Se Se Mn Ga Mn Ga Mn Ga Mn Ga Mn Ga Mn Ga Mn Ga Mn Ga Mn Ga Mn Ga Mn Ga Mn Ga Mn Ga Mn Ga Mn Ga Mn Ga Mn Ga Mn Ga Mn Ga Mn Ga Mn Ga Mn Ga Mn Ga Mn Ga", "substrate_atoms": 44, "positions_from_the_learned_potential_A": [[6.67, 4.56, 7.53], [3.14, 2.93, 7.53], [4.26, 5.13, 6.83], [0.74, 2.36, 6.83], [7.03, 1.24, 9.07], [3.5, 6.25, 9.07], [4.35, 1.27, 9.17], [0.82, 6.22, 9.17], [7.02, 4.98, 11.35], [3.49, 2.51, 11.35], [4.36, 5.01, 11.28], [0.84, 2.48, 11.28], [7.05, 1.25, 13.47], [3.52, 6.25, 13.47], [4.39, 1.25, 13.47], [0.87, 6.25, 13.47], [7.05, 5.0, 15.63], [3.52, 2.5, 15.63], [4.39, 5.0, 15.63], [0.87, 2.5, 15.63], [7.05, 1.25, 17.8], [3.52, 6.25, 17.8], [4.39, 1.25, 17.8], [0.87, 6.25, 17.8], [7.05, 5.0, 19.96], [3.52, 2.5, 19.96], [4.39, 5.0, 19.96], [0.87, 2.5, 19.96], [7.05, 1.25, 22.13], [3.52, 6.25, 22.13], [4.39, 1.25, 22.13], [0.87, 6.25, 22.13], [6.99, 4.91, 24.18], [3.46, 2.58, 24.17], [4.37, 5.05, 24.34], [0.84, 2.45, 24.34], [0.03, 1.13, 26.48], [3.55, 6.37, 26.47], [4.42, 1.34, 26.33], [0.9, 6.16, 26.34], [0.41, 5.42, 28.74], [3.93, 2.05, 28.75], [3.99, 5.42, 28.96], [0.46, 2.12, 28.95], [5.77, 3.76, 41.17], [0.49, 1.89, 41.17], [2.25, 3.76, 41.17], [4.01, 1.89, 41.17], [5.77, 1.89, 39.13], [0.49, 3.76, 39.13], [2.25, 1.89, 39.13], [4.01, 3.76, 39.13], [5.77, 3.76, 37.1], [0.49, 1.89, 37.1], [2.25, 3.76, 37.1], [4.01, 1.89, 37.1], [5.77, 1.89, 35.06], [0.49, 3.76, 35.06], [2.25, 1.89, 35.06], [4.01, 3.76, 35.06], [5.77, 3.76, 33.03], [0.49, 1.89, 33.03], [2.25, 3.76, 33.03], [4.01, 1.89, 33.03], [5.77, 1.89, 30.99], [0.49, 3.76, 30.99], [2.25, 1.89, 30.99], [4.01, 3.76, 30.99], [5.77, 0.01, 41.17], [0.49, 5.63, 41.17], [2.25, 0.01, 41.17], [4.01, 5.63, 41.17], [5.77, 5.63, 39.13], [0.49, 0.01, 39.13], [2.25, 5.63, 39.13], [4.01, 0.01, 39.13], [5.77, 0.01, 37.1], [0.49, 5.63, 37.1], [2.25, 0.01, 37.1], [4.01, 5.63, 37.1], [5.77, 5.63, 35.06], [0.49, 0.01, 35.06], [2.25, 5.63, 35.06], [4.01, 0.01, 35.06], [5.77, 0.01, 33.03], [0.49, 5.63, 33.03], [2.25, 0.01, 33.03], [4.01, 5.63, 33.03], [5.77, 5.63, 30.99], [0.49, 0.01, 30.99], [2.25, 5.63, 30.99], [4.01, 0.01, 30.99]], "relaxed_positions_A": [[6.67, 4.56, 7.53], [3.14, 2.93, 7.53], [4.26, 5.13, 6.83], [0.74, 2.36, 6.83], [7.03, 1.24, 9.07], [3.5, 6.25, 9.07], [4.35, 1.27, 9.17], [0.82, 6.22, 9.17], [7.02, 4.98, 11.35], [3.49, 2.51, 11.35], [4.36, 5.01, 11.28], [0.84, 2.48, 11.28], [7.05, 1.25, 13.47], [3.52, 6.25, 13.47], [4.39, 1.25, 13.47], [0.87, 6.25, 13.47], [7.05, 5.0, 15.63], [3.52, 2.5, 15.63], [4.39, 5.0, 15.63], [0.87, 2.5, 15.63], [7.05, 1.25, 17.8], [3.52, 6.25, 17.8], [4.39, 1.25, 17.8], [0.87, 6.25, 17.8], [7.05, 5.0, 19.96], [3.52, 2.5, 19.96], [4.39, 5.0, 19.96], [0.87, 2.5, 19.96], [7.05, 1.25, 22.13], [3.52, 6.25, 22.13], [4.39, 1.25, 22.13], [0.87, 6.25, 22.13], [7.0, 4.93, 24.24], [3.48, 2.57, 24.23], [4.37, 5.05, 24.33], [0.84, 2.45, 24.33], [-0.0, 1.15, 26.51], [3.53, 6.35, 26.5], [4.39, 1.33, 26.39], [0.87, 6.18, 26.39], [0.39, 5.31, 28.8], [3.92, 2.2, 28.8], [4.09, 5.17, 28.83], [0.57, 2.34, 28.82], [5.77, 3.76, 41.1], [0.49, 1.89, 41.1], [2.25, 3.76, 41.1], [4.01, 1.89, 41.1], [5.77, 1.89, 39.06], [0.49, 3.76, 39.06], [2.25, 1.89, 39.06], [4.01, 3.76, 39.06], [5.77, 3.76, 37.03], [0.49, 1.89, 37.03], [2.25, 3.76, 37.03], [4.01, 1.89, 37.03], [5.81, 1.88, 35.02], [0.49, 3.78, 35.01], [2.22, 1.88, 35.03], [4.01, 3.74, 35.02], [5.77, 3.76, 32.99], [0.49, 1.88, 33.04], [2.26, 3.76, 32.99], [4.01, 1.86, 33.09], [5.97, 1.87, 30.83], [0.49, 3.94, 31.18], [2.07, 1.87, 30.89], [4.02, 3.58, 31.18], [5.77, 0.01, 41.1], [0.49, 5.63, 41.1], [2.25, 0.01, 41.1], [4.01, 5.63, 41.1], [5.77, 5.63, 39.06], [0.49, 0.01, 39.06], [2.25, 5.63, 39.06], [4.01, 0.01, 39.06], [5.77, 0.01, 37.03], [0.49, 5.63, 37.03], [2.25, 0.01, 37.03], [4.01, 5.63, 37.03], [5.74, 5.64, 35.03], [0.49, -0.01, 35.02], [2.28, 5.64, 35.03], [4.01, 0.03, 35.02], [5.78, 0.02, 32.95], [0.48, 5.66, 33.09], [2.25, 0.01, 32.95], [4.01, 5.64, 33.04], [5.6, 5.65, 30.88], [0.5, -0.17, 31.01], [2.45, 5.64, 30.84], [4.02, 0.19, 31.01]], "largest_force_eV_per_A": 0.058}, "notes_on_the_results": {"known_limit": "Against measurements of liquid metals on crystals with a gap, this method's works of separation did worse than predicting no change. They are those of ideal, clean faces, and can be many times the measured ones, above all on diamond, SiC and nitrides. ", "warnings": ["The Fermi level has reached r²SCAN's own conduction band, whose carriers hold it back, so the barriers are less sure. The edges are read just behind the relaxed atoms.", "A negative barrier's size isn't reliable, since the edges were corrected after the charge had settled, and the k-mesh misses the band's extremum. It means that there is little or no barrier, and that the other is about the gap.", "Real MnGa of this structure is a ferromagnet (arXiv:1309.0298), unlike this order."]}, "run_times": ["structure search with the learned potential PET-MAD and D3 (92 atoms): 196 s on 16 vCPUs (AMD EPYC).", "r²SCAN+rVV10 potentials and edges of a bulk crystal in our DFT code (4 atoms): 6 s on 16 vCPUs (AMD EPYC).", "HSE06 band edges of a bulk crystal in our DFT code (4 atoms): 26 s on 16 vCPUs (Intel Xeon).", "r²SCAN+rVV10 relaxation of a slab in our DFT code, 3 runs (44 to 92 atoms): 51 to 1,160 s each on 16 vCPUs (Intel Xeon).", "r²SCAN+rVV10 single point of a slab in our DFT code (92 atoms): 324 s on 60 vCPUs (AMD EPYC).", "r²SCAN+rVV10 single point of a slab in our DFT code, 2 runs (44 to 48 atoms): 66 to 113 s each on 16 vCPUs (Intel Xeon)."]}